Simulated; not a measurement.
{"formula": "SrCa2Al6", "space_group": "P6/mmm", "property": "Bader charges", "method": {"name": "r²SCAN, with Bader's analysis of the density", "program": "our DFT code", "known_error": "In our tests on over 100 crystals, our DFT code's and VASP's mean charges of an element differed by 0.01 e in the median, and by about 0.3 e at most, in perchlorates, where our DFT code's match a calculation with all the electrons."}, "notes": ["A Bader charge is not an oxidation state: in a salt it's usually smaller, and in an alloy it also counts how the atoms share the space.", "Our own script averages the atoms' charges, and gives any maximum of the density on a bond between two like atoms of a non-metal or metalloid to those atoms.", "Electrons between the atoms, as in an electride, count as an atom's unless the density has a maximum there."], "values": {"mean_charges_e": {"Sr": 1.25, "Ca": 1.33, "Al": -0.65}, "mean_basin_volumes_Å3": {"Sr": 19.2, "Ca": 15.0, "Al": 28.1}}, "structure": {"cell": {"a": 7.988, "c": 3.942}, "sites": [["Sr", "1a", 0, 0, 0], ["Ca", "2c", "1/3", "2/3", 0], ["Al", "6k", 0.3361, 0, 0.5]], "relaxed_in": "r²SCAN", "starting_structure": "a calculated one from the Alexandria database"}, "ground_state": {"method": "r²SCAN", "program": "our DFT code", "energy_above_hull_meV_per_atom": 85, "magnetic_order": "none"}, "run_times": {"this_property": ["Our DFT code, r²SCAN single point with Bader charges (9 atoms, 588 k-points): 14 s on 4 vCPUs (AMD EPYC)."]}}